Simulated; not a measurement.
{"material": "amorphous As₃₀Se₃₉Te₃₁", "family": "selector and phase-change alloys", "design": {"base": "Se", "second": "Te", "second_percent": 31, "third": "As", "third_percent": 30, "fourth": null, "fourth_percent": 0}, "nominal_atomic_percent": {"As": 30.0, "Se": 39.0, "Te": 31.0}, "method": "One cell of this glass, which learned potentials quenched from the melt and DFT then relaxed. One cell's values scatter about the glass's. The melts were cooled under a load, which was chosen to bring six trial glasses near their measured densities. So fast a quench leaves more disorder than a real glass has, and the composition may really crystallise or unmix. VASP then calculated the cells in r²SCAN+rVV10 at one k-point, without spin. A cell counts as relaxed if no force is over 0.15 eV/Å. A learned potential proposes how the ions follow a strain or a field, and directions in which it slides are pinned. That can leave one cell's modulus a fifth too high. The moduli are Voigt's averages, an upper bound. Neighbours are counted within 0.4 Å of the sum of their covalent radii but not across four-membered rings, and their means are over the atoms. The mean bond length averages each kind of bond's median. The formation energy is from the elements' crystals and molecules, whose runs had their own cutoff and k-meshes, with no correction. The electrons' responses are plain r²SCAN's. The spectrum is of independent electrons on a finer mesh, with the empty bands raised by HSE06's shift. Tauc's line is fitted where α is 100,000 to 400,000 per cm. The index is at 1550 nm, from that spectrum alone. The index leaves out the defects' absorption, below the Tauc gap or under 0.25 eV in r²SCAN. A nearly gapless cell's index can be a fifth from the others'.", "check_against_measurements": {"summary": "Against measurements on chalcogenide films and glasses, this method's mean error, and its root-mean-square error in a change, were: density 3% low and 4% (32 cases, and 1 with no value); Young's modulus 14% low and 20% (32 cases); index 7% high and 11% (18 cases); dielectric constant κ 4% high and 24% (8 cases, and 2 with no value); Tauc gap 22% low and 29% (27 cases). Over amorphous materials of all sorts, they were 1% high and 2% for 50 bond lengths, and 1% high and 13% for 53 coordination numbers. Between like materials the Tauc gap did no better than predicting no change. There were too few cases to judge dielectric constant κ. No formation energy or thermal conductivity was compared.", "properties": {"density": {"bar": "met", "least_change_taken_as_resolved": "10%"}, "Young's modulus": {"bar": "missed, with an error in a change of 20%, against a bar of 13% and 44% for predicting no change", "least_change_taken_as_resolved": "22%"}, "refractive index": {"bar": "missed, with an error in a change of 11%, against a bar of 3.5% and 22% for predicting no change", "least_change_taken_as_resolved": "13%"}, "mean bond length": {"bar": "missed, with an error in a change of 2.7% among films, against a bar of 2% and 22% for predicting no change", "least_change_taken_as_resolved": "4%"}, "mean coordination number": {"bar": "missed, with an error in a change of 13% (15% among films), against a bar of 10% and 69% for predicting no change", "least_change_taken_as_resolved": "17%"}}, "failed": {"Tauc gap, between like materials": "an error in a change of 29%, against a bar of 9% and 24% for predicting no change"}}, "atoms_in_the_cell": {"As": 30, "Se": 39, "Te": 31}, "density_g_per_cm3": 4.78, "youngs_modulus_gpa": 16.89, "mean_coordination": 2.3, "mean_bond_length_angstrom": 2.533, "formation_energy_ev_per_atom": 0.035, "bulk_modulus_gpa": 11.752, "shear_modulus_gpa": 6.7, "failures": [], "structure_from_the_learned_potential": {"cubic_cell_side_angstrom": 14.589, "positions_angstrom": {"As": [[14.574, 9.489, 5.847], [4.405, 1.953, 4.384], [4.556, 8.892, 4.863], [9.04, 12.111, 6.131], [11.964, 1.454, 7.598], [4.822, 4.059, 7.259], [4.635, 13.49, 8.786], [12.215, 11.965, 13.397], [14.202, 13.699, 6.121], [10.712, 5.033, 12.165], [5.519, 6.413, 7.09], [1.182, 2.551, 3.078], [14.338, 1.667, 10.219], [5.608, 0.228, 12.252], [6.898, 13.517, 13.982], [13.968, 12.665, 9.736], [13.012, 9.31, 8.686], [9.052, 1.659, 11.327], [2.343, 11.962, 4.568], [5.436, 5.844, 12.783], [1.038, 6.116, 1.814], [0.794, 12.301, 1.059], [3.507, 1.913, 10.103], [1.779, 0.696, 12.954], [13.407, 5.069, 14.024], [7.264, 9.12, 7.414], [7.775, 0.5, 7.037], [6.544, 11.377, 12.774], [1.868, 5.034, 11.303], [4.035, 7.757, 12.013]], "Se": [[5.724, 8.796, 10.678], [6.535, 9.539, 14.39], [1.482, 3.84, 1.089], [12.363, 14.153, 4.651], [3.734, 1.038, 7.901], [2.637, 3.567, 4.691], [1.977, 10.403, 0.212], [5.457, 2.831, 2.389], [11.369, 9.703, 13.531], [0.106, 2.398, 12.532], [10.659, 2.64, 12.813], [0.239, 9.085, 10.243], [11.945, 11.362, 9.398], [6.599, 14.048, 10.162], [0.292, 6.919, 14.249], [4.883, 6.512, 4.787], [12.699, 14.429, 10.703], [6.856, 9.626, 5.09], [14.352, 1.302, 7.115], [9.523, 13.648, 7.919], [13.046, 11.528, 1.031], [3.245, 7.065, 1.677], [1.655, 14.215, 4.903], [6.208, 3.093, 5.543], [1.282, 7.692, 5.131], [3.069, 6.697, 10.088], [10.543, 13.526, 14.395], [7.893, 6.757, 7.211], [13.061, 5.447, 11.65], [0.121, 11.134, 3.968], [7.029, 2.223, 12.531], [0.141, 13.697, 13.728], [9.516, 8.197, 2.019], [3.712, 4.195, 12.679], [8.737, 0.334, 4.81], [11.184, 6.015, 14.333], [2.014, 14.456, 10.727], [9.493, 10.055, 7.457], [1.937, 3.574, 9.345]], "Te": [[7.513, 6.566, 2.161], [6.802, 14.193, 3.208], [8.97, 3.019, 7.655], [5.413, 10.632, 1.934], [4.087, 1.674, 0.566], [7.886, 11.779, 2.422], [0.313, 11.172, 11.781], [12.391, 3.397, 9.357], [5.758, 12.736, 6.614], [2.094, 11.143, 7.1], [12.542, 5.958, 7.248], [11.573, 2.426, 1.543], [6.094, 3.334, 9.436], [9.847, 9.543, 11.468], [4.114, 10.657, 9.999], [10.894, 2.862, 5.677], [12.282, 4.86, 2.636], [9.26, 13.649, 12.21], [7.947, 4.531, 0.374], [4.488, 13.52, 1.002], [7.13, 5.657, 10.725], [8.309, 7.694, 12.822], [12.572, 7.661, 4.864], [11.169, 7.466, 9.219], [11.315, 11.774, 4.646], [8.883, 2.513, 2.018], [3.74, 8.848, 7.382], [1.771, 9.05, 2.55], [13.905, 3.763, 4.572], [9.939, 8.631, 4.536], [4.007, 11.869, 12.498]]}}, "structure_relaxed_by_dft": {"cubic_cell_side_angstrom": 14.774, "positions_angstrom": {"As": [[0.059, 9.569, 5.868], [4.474, 2.138, 4.484], [4.764, 9.072, 4.885], [9.232, 12.25, 6.233], [12.227, 1.412, 7.78], [4.869, 4.256, 7.466], [4.672, 13.724, 8.989], [12.386, 11.905, 13.601], [14.443, 13.863, 6.192], [10.78, 4.828, 12.355], [5.591, 6.623, 7.236], [1.207, 2.67, 3.153], [14.504, 1.645, 10.411], [5.748, 0.207, 12.352], [6.966, 13.694, 14.138], [14.061, 12.835, 9.85], [13.015, 9.665, 8.574], [9.287, 1.485, 11.484], [2.403, 12.131, 4.578], [5.449, 6.026, 12.906], [1.037, 6.26, 1.841], [0.706, 12.529, 1.075], [3.465, 1.941, 10.362], [1.719, 0.672, 13.189], [13.459, 5.145, 14.239], [7.415, 9.312, 7.51], [7.877, 0.56, 7.151], [6.611, 11.537, 12.888], [1.913, 5.103, 11.431], [4.021, 7.927, 12.041]], "Se": [[5.764, 8.916, 10.721], [6.71, 9.765, 14.57], [1.433, 3.941, 1.143], [12.561, 14.285, 4.736], [3.928, 1.133, 8.148], [2.671, 3.725, 4.748], [2.119, 10.712, 0.421], [5.539, 2.954, 2.463], [11.715, 9.579, 13.627], [0.09, 2.411, 12.722], [10.881, 2.438, 12.997], [0.341, 9.436, 9.772], [11.992, 11.564, 9.664], [6.722, 14.113, 10.31], [0.093, 7.054, 14.513], [5.033, 6.666, 4.9], [12.897, 14.588, 10.979], [7.032, 9.866, 5.181], [14.592, 1.272, 7.215], [9.684, 13.895, 7.926], [13.27, 11.46, 1.025], [3.264, 7.14, 1.593], [1.661, 14.387, 4.907], [6.225, 3.261, 5.752], [1.352, 7.764, 5.263], [3.085, 6.758, 10.165], [10.533, 13.238, 14.505], [7.977, 6.938, 7.345], [13.071, 5.477, 11.848], [0.22, 11.229, 3.956], [7.23, 2.156, 12.604], [0.165, 13.646, 13.702], [9.554, 8.19, 2.019], [3.778, 4.342, 12.853], [8.617, 0.592, 4.807], [11.145, 5.862, 14.524], [2.078, 14.66, 10.945], [9.681, 10.229, 7.54], [1.923, 3.584, 9.5]], "Te": [[7.585, 6.527, 2.142], [6.642, 14.065, 3.727], [9.062, 2.95, 7.82], [5.419, 11.028, 2.171], [4.096, 1.815, 0.703], [7.953, 12.038, 2.417], [0.381, 11.198, 11.664], [12.715, 3.419, 9.456], [5.707, 12.886, 6.795], [2.093, 11.296, 7.089], [12.988, 6.317, 7.121], [11.607, 2.331, 1.662], [6.173, 3.425, 9.625], [9.981, 9.53, 11.749], [4.224, 10.869, 10.049], [11.037, 2.814, 5.893], [12.335, 4.79, 2.706], [9.472, 13.644, 12.228], [7.936, 4.513, 0.29], [4.627, 13.83, 0.881], [7.087, 5.757, 10.826], [8.24, 7.991, 13.212], [12.75, 7.838, 4.701], [11.447, 7.536, 9.056], [11.517, 11.961, 4.802], [8.899, 2.54, 2.006], [3.866, 9.103, 7.411], [1.971, 9.156, 2.648], [14.036, 3.768, 4.611], [10.05, 8.577, 4.503], [4.054, 11.979, 12.615]]}}, "run_times": ["melt and quench on a learned NEP in LAMMPS, and an anneal on PET-MAD-S 1.6, 6 runs (100 atoms): 982 to 1,081 s each on 4 vCPUs (AMD EPYC).", "r²SCAN+rVV10 relaxation in VASP, 6 runs (100 atoms): 755 to 2,080 s each on 16 vCPUs (AMD EPYC, Intel Xeon).", "r²SCAN response to a field in VASP, 4 runs (100 atoms): 1,182 to 10,930 s each on 16 vCPUs (AMD EPYC, Intel Xeon).", "r²SCAN+rVV10 elastic constants in VASP, 6 runs (100 atoms): 550 to 1,545 s each on 16 vCPUs (AMD EPYC, Intel Xeon).", "HSE06 levels in VASP, 4 runs (100 atoms): 155 to 304 s each on 16 vCPUs (AMD EPYC, Intel Xeon).", "r²SCAN optical spectrum in VASP, 4 runs (100 atoms): 439 to 810 s each on 16 vCPUs (AMD EPYC).", "r²SCAN+rVV10 force constants in VASP, 3 runs (100 atoms): 624 to 792 s each on 16 vCPUs (AMD EPYC)."]}